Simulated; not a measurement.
{"fragment": "MoOI3", "formula": "MoOI3", "face": "tetragonal MoSi₂(110)", "about": "Part of a network of reactions for the thermal atomic layer deposition of MoSi2 on itself. The slab was cut from the crystal at rev-vdW-DF2's lattice (a = 3.215, c = 7.867 Å), and is 6.8 Å thick, with its lowest 50% of atoms held and Mo and Si outermost. In rev-vdW-DF2 its surface energy is 8% above that of the lowest face that was tried, (112), at chemical potentials midway between those of the film's equilibria with its two neighbouring solids. In rev-vdW-DF2's tests of this slab with Cl, CO and an adatom, a finer k-mesh than the energies' moved an energy of adsorption by up to 0.005 eV (0.2%), a wider cell (where the site was the same) by 0.007 eV (0.3%), and more held layers by 0.04 eV (2.1%), where the percentages are of those energies' mean size. The film is taken to be this form of the crystal, though it may grow in another, or be amorphous.", "method": "Plane-wave PAW DFT. rev-vdW-DF2 made the structures and vibrations, from starts that learned potentials proposed, and r²SCAN+rVV10, optB88-vdW and RPBE are single points on those structures. optB88-vdW is close kin to rev-vdW-DF2, so their agreement shows little, and RPBE has no dispersion, so it binds large fragments too weakly. A star marks what is adsorbed. Each fragment is alone in its cell on a clean face, where a film that grows is crowded and rough. Energies are electronic, with no zero-point energy unless they say so. The slab is Mo28Si56, with its lowest 42 atoms held, in a cell of 1.25 nm² by 22.5 Å, with a dipole correction. Its k-mesh is 2×2 shifted for structures and 3×3 for energies, which are extrapolated from a Gaussian smearing of 0.2 eV. Each energy had a search for lower electronic states. rev-vdW-DF2's also tested for a magnet, and the other methods have spin only where it found one. Free molecules and solids were relaxed in rev-vdW-DF2 too, in cells and meshes of their own, and each method has one cutoff for them and the slab. Atoms count as bonded within 1.22 times the sum of their covalent radii plus 0.1 Å, and hollows of different stacking aren't told apart. Wavenumbers are with the slab held still, so by the reduced mass the stretch of a bond to one of its atoms is too low, by up to about half where that atom is much the lighter.", "search": "The learned potential PET-MAD relaxed 112 starts, which were made by docking it at random sites. It then tried 96 changes to the lowest. Another learned potential relaxed 144 more starts. DFT relaxed 3 of the proposed structures.", "known_errors": ["Against 9 binding energies of H, O and small molecules on Ru, Rh and Ir, derived from measurements, the mean absolute error was 0.33 eV (29% of the mean size) in rev-vdW-DF2, 0.49 (43%) in r²SCAN+rVV10, 0.33 (29%) in optB88-vdW and 0.29 (25%) in RPBE. In rev-vdW-DF2, all of them were too strong. RPBE's error is mostly that of NH₃ and two alkanes, which it binds too weakly or not at all. In rev-vdW-DF2, 7 differences between them of over 0.2 eV (0.61 on average) were 25% off, and 100% had the right sign. So rev-vdW-DF2 missed our pass mark (0.2 eV and 25%, with differences under 50% off and 85% right in sign). Trends between faces are barely tested. No measured case had a halogen, a precursor or a large ligand, or was on Mo or a compound.", "In all 26 whole reactions that were checked against tabulated enthalpies (of metal halides, carbonyls and RuO₄), all four methods put the way from the gaseous precursor to the film too far uphill, by a mean 1.6 to 1.9 eV a molecule (47% to 57% of the mean size). Their spread doesn't show this error, and how it's shared among the steps is unknown.", "A random 75 early fragments were searched again, about three times as hard and from another seed. In rev-vdW-DF2 that found a state over 0.1 eV lower (3% of a mean formation energy) in 6 of them, by at most 0.8 eV. The larger ones among them had had about 50 to 65 starts on PET-MAD, where later ones have 112."], "first_starts_that_became_something_else_on_PET-MAD": {"MoOI2* + I*": 7, "MoI3* + O*": 1}, "adsorption_energy_eV": {"reaction": "MoOI3(g) → MoOI3*", "unpaired_electrons_in_the_gas": 1, "rev-vdW-DF2": -5.51, "r²SCAN+rVV10": -5.56, "optB88-vdW": -5.37, "RPBE": -3.36, "range": "2.20 eV, 44% of their mean size (0.19 eV without RPBE)", "signs": "agree"}, "formation_energy_eV": {"reaction": "Mo(solid) + 3 HI(g) + H2O(g) → MoOI3* + 2.5 H2(g)", "rev-vdW-DF2": -6.25, "r²SCAN+rVV10": -6.39, "optB88-vdW": -6.44, "RPBE": -4.33, "range": "2.11 eV, 36% of their mean size (0.19 eV without RPBE)", "signs": "agree"}, "desorption": {"about": "Whole, by detailed balance with an ideal gas, assuming that every collision sticks with no barrier, on 15 sites a nm². It may react sooner. The adsorbate's atoms vibrate harmonically on a rigid slab, with imaginary modes and those under 50 cm⁻¹ raised to that, which understates the entropy of what is loosely bound.", "°C": [200, 300, 400], "rev-vdW-DF2_zero_point_change_on_adsorbing_eV": 0.02, "free_energy_of_adsorption_at_10_Pa_eV": {"rev-vdW-DF2": [-3.93, -3.61, -3.3], "r²SCAN+rVV10": [-3.99, -3.67, -3.36], "optB88-vdW": [-3.8, -3.48, -3.16], "RPBE": [-1.79, -1.47, -1.16]}, "log10_rate_constant_per_s": {"rev-vdW-DF2": [-38.3, -28.2, -21.2], "r²SCAN+rVV10": [-38.9, -28.7, -21.6], "optB88-vdW": [-36.9, -27.1, -20.2], "RPBE": [-15.5, -9.4, -5.2], "range": [23.4, 19.3, 16.4], "range_without_RPBE": [2.0, 1.6, 1.4]}}, "in_rev-vdW-DF2": {"bonded": "Mo to 2 Mo and 2 Si; I to 1 Mo and 1 Si (×2); I to 1 Mo; O to 1 Mo", "bonds_to_the_slab_Å": {"Mo1–Si(s)": [2.52, 2.52], "Mo1–Mo(s)": [2.9, 3.22], "I2–Mo(s)": [2.96], "I2–Si(s)": [3.09], "I3–Mo(s)": [2.96], "I3–Si(s)": [3.09], "I4–Mo(s)": [2.85], "O5–Mo(s)": [2.06]}, "own_bonds_Å": {"Mo1–I2": 2.86, "Mo1–I3": 2.86, "Mo1–I4": 2.85, "Mo1–O5": 1.82}, "bader_charge_e": -1.02, "bader_charges_e": {"Mo1": 0.96, "I2": -0.33, "I3": -0.32, "I4": -0.41, "O5": -0.92}, "work_function_eV": {"clean": 4.45, "with_it": 4.66}, "d_band_centre_of_the_bonded_atoms_when_clean_eV": -0.11, "largest_move_of_a_slab_atom_Å": 0.14, "wavenumbers_cm-1": "37 48 55 78 80 89 93 101 104 157 160 196 227 363 669", "poses_and_their_eV_above_it_on_the_structures_mesh": [["Mo to 2 Mo and 2 Si; I to 1 Mo and 1 Si (×2); I to 1 Mo; O to 1 Mo", 0.0], ["Mo to 2 Mo and 2 Si; I to 1 Mo and 1 Si (×2); I to 1 Mo; O to 1 Mo", 0.18], ["Mo to 2 Mo and 2 Si; I to 1 Mo (×3); O to 1 Mo and 1 Si", 0.28]], "structure_Å": "Mo1 0.00 0.00 2.06; I2 2.72 -0.61 2.67; I3 -2.75 0.48 2.67; I4 -0.54 -2.69 2.82; O5 0.35 1.79 2.08; Si(s) 1.27 -0.49 -0.06; Si(s) -1.36 0.01 -0.06; Mo(s) -0.47 -2.42 -0.01; Mo(s) 0.39 2.04 0.04; Mo(s) 3.79 -0.91 -0.08; Mo(s) -3.86 0.56 -0.08"}, "run_times": ["a search for a fragment's poses with the learned potential PET-MAD (89 atoms): 408 s on 16 vCPUs (AMD EPYC).", "relaxations with a learned potential, and not DFT (89 atoms): 20 s on one shared H100.", "rev-vdW-DF2 relaxation of a slab, 4 runs (84 to 89 atoms): 23 to 382 s each on 16 vCPUs (AMD EPYC, Intel Xeon).", "rev-vdW-DF2 single point on a slab, with a search for lower electronic states, 3 runs (84 to 89 atoms): 35 to 383 s each on 16 vCPUs (AMD EPYC, Intel Xeon).", "r²SCAN+rVV10 single point on a slab, with a search for lower electronic states, 2 runs (84 to 89 atoms): 153 to 251 s each on 16 vCPUs (AMD EPYC, Intel Xeon).", "optB88-vdW single point on a slab, with a search for lower electronic states, 2 runs (84 to 89 atoms): 51 to 63 s each on 16 vCPUs (Intel Xeon).", "RPBE single point on a slab, with a search for lower electronic states, 2 runs (84 to 89 atoms): 99 to 101 s each on 16 vCPUs (Intel Xeon).", "rev-vdW-DF2 force constants of an adsorbate by finite differences in the DFT code (89 atoms): 654 s on 16 vCPUs (Intel Xeon)."]}